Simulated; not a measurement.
{"formula": "Ir6In5B2", "space_group": "P-62m", "property": "optical response and colour of a metal", "method": {"name": "r²SCAN", "program": "dft", "known_error": "In our tests on 21 metals, its reflectance near 633 nm missed the measured one by 4 percentage points in the median, but by 19 to 28 in copper, TiN and AuAl₂, and in an earlier test by 38 in VN."}, "notes": ["The spectrum is that of independent particles, without local fields or spin–orbit coupling. The free electrons' damping isn't calculated, but taken as 0.1 eV. The transitions between bands are smeared by 0.1 eV, and their lifetimes, which would smooth peaks and dips, are left out.", "A reflectance is a flat surface's at normal incidence, and the colour is that of its mirror reflection in daylight. They and ε are means over polarisations. The film is free-standing and has that mean ε, and the sunlight is AM1.5G. The sphere is far smaller than the wavelength, and a value for a range is a mean over photon energy.", "The lowest plasmon is taken as the first energy at which ε₁ rises through zero with an ε₂ under 2, or under 5 if that zero is sharp. The strongest peak of energy loss can lie far higher. Over 8 eV ε₁ often grazes zero, so the plasmon can be many eV wide, and another zero could have counted. Its energy hasn't been tested against measurement."], "structure": {"cell": {"a": 6.658, "c": 5.613}, "sites": [["Ir", "6i", 0.2512, 0, 0.2432], ["In", "2c", "1/3", "2/3", 0], ["In", "3g", 0.5931, 0, 0.5], ["B", "1a", 0, 0, 0], ["B", "1b", 0, 0, 0.5]], "relaxed_in": "r²SCAN", "starting_structure": "a calculated one, made by putting other elements into a structure from the Materials Project or the Crystallography Open Database and relaxing it with the learned potential PET-OMat"}, "values": {"unscreened_plasma_energy_of_free_electrons_eV": 3.46, "least_unscreened_plasma_energy_over_polarisations_eV": 2.75, "polarisation_of_plasmon_and_onset": "along c", "lowest_plasmon_eV": 14.12, "interband_onset_eV": null, "reflectance_percent": {"450 nm": 42, "550 nm": 48, "633 nm": 47, "650 nm": 47}, "permittivity_at_633_nm": {"ε1": -1.8, "ε2": 16}, "interband_ε2": {"0.5 eV": 63, "0.75 eV": 41, "1 eV": 37, "1.25 eV": 31, "1.5 eV": 20, "2 eV": 16, "3 eV": 9.5, "5 eV": 12}, "plasmonic_quality_−ε1/ε2_at_633_nm": 0.11, "colour_CIELAB": {"L*": 74, "a*": -2, "b*": 4, "C*": 5}, "sunlight_absorbed_by_an_opaque_piece_percent": 44, "daylight_through_a_10_nm_film_percent": 33, "width_of_hyperbolic_range_eV": 0.0, "absorption_of_a_small_sphere_in_water_um2_per_um3": {"400 to 700 nm": 16, "700 to 1350 nm": 8.0}, "mean_interband_ε2_from_800_to_2500_nm": 36}, "ground_state": {"method": "r²SCAN", "program": "dft", "energy_above_hull_meV_per_atom": 26, "magnetic_order": "none"}, "notes_on_the_results": {"notes": ["The free electrons' plasma energy is 3.46 eV (2.8 across c and 4.6 along c). The plasmon is given for light polarised along c, where the crystal conducts best. That polarisation's ε₁ first rises through zero at 1.67 eV, but with an ε₂ of 4.2 that is too damped to count as a plasmon. With such a loss a zero counts only if its width is under a fifth of its energy, and this one's width is 0.39 eV. The lowest zero that is sharp, or has little loss, is the plasmon at 14.12 eV.", "Up to 8 eV, the mean ε₂ of the transitions between bands has a local peak of 12 at 4.9 eV. For light polarised along c, the ε₂ of the transitions between bands is already over 1 at 0.3 eV, the lowest energy that is looked at, so no onset is given. A clear window, in which it stays under 1 just above the plasmon, is looked for only where the plasmon lies under 5 eV.", "At 633 nm, by axis, ε is −4.6 + 22i across c and 3.7 + 4.9i along c. Depending on the polarisation, it reflects 59% across c and 23% along c, a contrast of 36 points.", "Between 0.5 and 5 eV, a small sphere of it in water absorbs with its most prominent peak at 1.56 eV, where its cross-section for each volume is 17 μm² per μm³ and ε is −2.9 + 4.3i for the polarisation that absorbs most. By 5 eV that cross-section has risen further, to 43. The sphere's plasmon needs ε₁ near −3.5 and a small ε₂.", "From 5.13 eV to 7.32 eV, ε₁ is negative for one polarisation and positive for another, and that is the widest of several such stretches. But to count as hyperbolic it has to be larger in size than ε₂ in both, and no such range is 0.05 eV wide. Within that stretch it comes nearest at 5.88 eV, where ε is 1.1 + 7.1i across c and −1.9 + 11i along c."]}, "run_times": {"this_property": ["r²SCAN single point with independent-particle optics (13 atoms, 392 k-points, 183 bands, k·p interpolation between the k-points): 2.2 min on 4 vCPUs (AMD EPYC)."]}}